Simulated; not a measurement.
{"formula": "HfRu", "space_group": "Pm-3m", "property": "relaxed structure and ground state", "method": {"name": "r²SCAN", "program": "dft", "spin_orbit_shift_from": {"band gap": "r²SCAN+SOC", "formation energy": "r²SCAN+SOC"}, "in_general": "The crystal is relaxed with density functional theory in a plane-wave PAW code, using r²SCAN, a meta-GGA functional, with spin. DFT starts from a learned potential's guess (PET-MAD or PET-OMat) where that lies near the starting structure, and from the starting structure too where the guess goes far. A few collinear magnetic orders are tried wherever a moment survives, and the relaxation keeps the starting symmetry unless such an order lowers it. All this is at 0 K, for perfectly ordered crystals, without zero-point energy, spin–orbit coupling, a Hubbard U or long-range dispersion forces.", "caveats": ["In tests, the formation energies of hafnium's oxides and nitrides differed by up to 0.07 eV per atom between programs that used the same functional."]}, "values": {"volume_Å3_per_atom": 16.86, "density_g_per_cm3": 13.77, "formation_energy_eV_per_atom": -0.864, "cohesive_energy_eV_per_atom": 7.19, "band_gap_eV": 0.0, "formation_energy_with_spin_orbit_eV_per_atom": -0.874, "band_gap_with_spin_orbit_eV": 0.0, "magnetic_order": "none"}, "structure": {"cell": {"a": 3.231}, "sites": [["Hf", "1a", 0, 0, 0], ["Ru", "1b", 0.5, 0.5, 0.5]], "relaxed_in": "r²SCAN", "starting_structure": "a measured one from the Crystallography Open Database", "before_relaxation": {"space_group": "Pm-3m", "cell": {"a": 3.233}, "sites": [["Hf", "1a", 0, 0, 0], ["Ru", "1b", 0.5, 0.5, 0.5]]}}, "measured": ["Measured at an unlisted temperature: a = 3.233 Å (Moscow university chemistry bulletin 27, 96, 1972; COD 1538250). The relaxed volume is 0.2% smaller."], "notes_on_the_results": {"notes": ["Relaxed HfRu: space group Pm-3m, 2 atoms in the primitive cell, 16.86 Å³ per atom, 13.77 g/cm³", "Neighbours: Hf has 8 Ru at 2.80 Å and 6 Hf at 3.23 Å. Ru has 8 Hf at 2.80 Å and 6 Ru at 3.23 Å.", "Formation energy: −0.864 eV per atom, from hcp Hf (space group P6_3/mmc) and hcp Ru (space group P6_3/mmc).", "Magnetism: no moments. No lower state came from starting with parallel spins.", "Band gap (r²SCAN): none, so it is a metal. Its electrons could fill whole bands, but these overlap the next by at least 1.72 eV. The density of states at the Fermi level, averaged over about 0.1 eV, is 0.17 per eV per atom.", "In r²SCAN it is a metal with spin–orbit coupling and without it. The coupling hardly changes the density of states at the Fermi level.", "In r²SCAN the coupling lowers the formation energy by 0.010 eV per atom, to −0.874."]}, "run_times": {"this_calculation": ["r²SCAN single point, 4 runs (2 atoms): from 4 s (1,458 k-points, light settings) to 5 s (1,458 k-points, spin-polarised, light settings) on 4 vCPUs, summing to 19 s.", "r²SCAN relaxation, 2 runs (2 atoms): 7 s (2,916 k-points, 5 steps) and 8 s (6,912 k-points, 4 steps) on 4 vCPUs (AMD EPYC).", "r²SCAN single point with band energies (2 atoms, 1,372 k-points, bands at 231 k-points): 4 s on 4 vCPUs (AMD EPYC).", "r²SCAN single point with density of states (2 atoms, 4,394 k-points): 5 s on 4 vCPUs (AMD EPYC).", "r²SCAN+SOC single point with density of states (2 atoms, 4,394 k-points): 12 s on 4 vCPUs (AMD EPYC).", "Together these used 3.7 vCPU-minutes."]}}